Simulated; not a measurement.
{"what": "Modifying a surface, as before an etch: added HCl, on GaN(10-10), with one OH on each top Ga and one H on each top N", "coverage": "4 HCl molecules in the cell, which is 4.1 per nm², or 2/3 for each (1×1) cell of the unreconstructed face", "series": "The coverage changes, through 1, 2, 4, 6 and 8 in the cell.", "method": "Plane-wave PAW DFT in our DFT code, with a smooth cutoff centred on 570 eV, a Γ-centred 2×2 mesh, a dipole correction, and Gaussian smearing of 0.02 eV, extrapolated to zero. Slabs and gases were relaxed in r²SCAN+rVV10. RPBE, rev-vdW-DF2 and HSE06 are single points on the r²SCAN+rVV10 structures and lattice, and of those only rev-vdW-DF2 has dispersion. The cell keeps the untreated lattice, so a modified layer can be strained. Energies have no zero-point, thermal or spin–orbit terms, and none is a barrier. Each slab's energy had a search for lower electronic states, spin-polarised ones included (a lighter one in HSE06). Each gas is the lowest of a few shapes, in each functional's own lowest spin, which needn't be the measured ground state.", "starting_surface": "Ga₄₈H₂₄N₄₈O₁₂, over 98.6 Å². The slab was cut from the bulk crystal, with 4 bilayers and the same ending on its back. That and the lowest 2 bilayers are held. The best arrangements from annealing with the learned potential PET-MAD-S were at most 0.01 eV lower in DFT.", "search": "Basin hopping with short anneals, on the learned potentials PET-MAD-XS and PET-MAD-S (1.6), which have no spin, tried 10,925 structures, with the added atoms on the surface, in its bonds and beneath it. From the lowest, 200 more were tried on another learned potential. The lowest structures at a lower coverage (repeated at other sites), at a neighbouring coverage (after a further search) and with other added elements were also tried here, first on a learned potential. The structure shown was missed by this coverage's own search, and found by a further search from a neighbouring coverage's lowest. The surface's own atoms could move, but none was added or lost. A structure didn't count if a molecule had come off (but for a hydride that hydrogen bonds hold), if two like added atoms had bonded, if one lay among the held atoms, or if it stood over 6 Å above the starting top. DFT calculated 24 of them and relaxed 18, with PET-MAD-S choosing the optimiser's steps. The lowest in this cell needn't be the real surface's form, nor one that it can reach.", "known_errors": "This surface's values haven't been checked against measurements. On elemental metals, r²SCAN+rVV10 overbound 14 measured adatoms by a mean 12% of their bonds (0.41 eV), and RPBE erred by 5%. Against nine measured enthalpies of reactions among main-group gases, the bare electronic energies were off by a mean 2% (0.16 eV) in r²SCAN+rVV10, 8% in RPBE, 5% in rev-vdW-DF2 and 2% in HSE06. Against four of tungsten's fluorides, which also lack spin–orbit coupling, r²SCAN+rVV10 overbound by a mean 7% (0.9 eV). Removal energies haven't been checked against measurements, and aren't etch rates. They can jump by several eV between coverages, with how well the hole heals. Of about 1,600 whose remaining atoms another calculation also reached, a fifth were over 10% lower with the rest in its lowest known form. RPBE's removal energies can be far below the others'. In one test each on Si, TiN and HfO₂, relaxing the slabs in RPBE at its own volume raised them by 1, 5 and 19% (up to 0.65 eV), which closed under a fifth of that difference. A second search, twice as hard and from another seed, ended over 0.05 eV a cell above or below the first in 3 of 78 plain overlayers, and in 33 of 76 rebuilt layers. Those 33 differed by a median 3% of the mean reaction energy (0.04 eV), and four by over 10%. On the same structures and one k-point, VASP differed from our DFT code by a mean 0.7% in both 173 reaction energies (0.01 eV) and 100 removal energies (0.03 eV). Lower structures can still have been missed. A rebuilt layer's shift of levels depends on the structure that its search ended in, which all the methods share. In 76 such layers a second search moved it by a mean 22% (0.24 eV) in r²SCAN+rVV10, and by up to 2 eV, with a change of sign. It moved 78 plain overlayers' shifts by a mean 4%, and seven of those by 0.05 to 0.5 eV.", "lowest_structure_in_r²SCAN+rVV10": "Back bonds broken in the cell: 6 (6 of them to the starting surface's bridging OH, NHₓ or F). Added atoms that lie beneath a neighbour, other than H on N, O or a halogen: 0. Still whole: 0 of the 4 HCl. Formed, and still on the surface: 2 NH₄⁺.", "reaction_energies_eV (negative is downhill)": [{"reaction": "HCl(g) → HCl(surface, split or whole)", "mean_from_the_starting_surface": {"r²SCAN+rVV10": -1.38, "RPBE": -0.92, "rev-vdW-DF2": -1.27, "HSE06": -1.15}, "methods_on_its_sign": "they agree", "mean_from_2_to_4_in_the_cell": {"r²SCAN+rVV10": -1.22, "RPBE": -0.83, "rev-vdW-DF2": -1.14, "HSE06": -1.05}}], "taking_off_an_atom": {"about": "The energy to take one atom of the surface into the gas, alone or with ligands from within 5 Å. PET-MAD-S ranked up to 12 unlike atoms that have enough within that reach, mostly with only their own and the nearest others, and DFT relaxed what the easiest of those left behind. That had no further search, so each value is an upper bound on its reaction's energy in this cell. A lone atom was taken from a modified site. Bonds and moves are net changes, since a like atom can drop into the hole. Only these products were tried.", "from_this_surface": [{"leaves_as": "NH₃(g)", "its_unpaired_electrons_in_r²SCAN+rVV10": 0, "energy_eV": {"r²SCAN+rVV10": 1.0, "RPBE": 0.84, "rev-vdW-DF2": 0.98, "HSE06": 0.94}, "methods_on_the_sign": "they agree", "bonds_cut": {"N–H": 1}, "net_bonds_gained_by_the_rest": {"O–H": 2}, "its_ligands": "It had 3 of its 3 ligands already.", "atoms_tried": 2, "largest_move_of_the_rest_Å": 2.46}]}, "the_modified_layer": {"about": "All in r²SCAN+rVV10, as means over each group. For the surface's own atoms, two numbers are the values before and after the modification. Bonds are judged by distance. A back bond joins two of the starting surface's atoms, other than H and terminal groups, and counts as broken once it's 25% longer or another atom has gone into it. ICOHP (more negative for a stronger covalent bond, and not a bond energy) and the bond order ICOBI come from our DFT code's own, still provisional projection, and compare only between bonds of the same elements. Bader's charges are left out where their basins are in doubt. Löwdin's depend on the projection, and show only trends. The starting surface already has atoms like the added ones, so which count as added, here and in the structure, goes only by matching their places, and differs from the net change. That also counts any contact that has only slipped across our limit for a bond, with hardly a move.", "added_atoms": [{"atoms": "2 Cl, held by hydrogen bonds alone", "Bader_charge_e": -0.78, "Löwdin_charge_e": -0.64}, {"atoms": "2 Cl, bonded to 1 Ga", "height_over_those_Å": 2.12, "Bader_charge_e": -0.62, "Löwdin_charge_e": -0.25, "Cl–Ga": {"length_Å": 2.165, "ICOHP_eV": -6.98, "ICOBI": 0.87}}, {"atoms": "4 H, bonded to 1 N", "height_over_those_Å": 0.19, "Bader_charge_e": 0.48, "Löwdin_charge_e": 0.36, "H–N": {"length_Å": 1.034, "ICOHP_eV": -8.46, "ICOBI": 0.79}}], "net_change_in_the_count_of_H_atoms, by_their_bonds_to_atoms_other_than_H": {"H on N": 6, "H on O": -2}, "lowest_and_highest_added_atom_over_the_starting_top_Å": [-0.06, 2.71], "mean_distance_to_the_nearest_like_added_atom_Å": {"H": 1.72, "Cl": 4.02}, "the_surface's_atoms": [{"atoms": "2 Ga, bonded to 1 Cl of the added atoms", "rise_Å": 0.0, "Bader_charge_e": [1.75, 1.7], "change_of_Löwdin_charge_e": -0.12, "back_bonds_an_atom": {"before": 3.0, "kept": 2.5, "broken": 0.5}, "kept_back_bonds": {"to": "N", "length_Å": [1.945, 1.94], "ICOHP_eV": [-5.52, -5.58], "ICOBI": [0.643, 0.661]}}, {"atoms": "2 lifted N, bonded to 2 H of the added atoms", "rise_Å": 3.87, "Bader_charge_e": [-1.51, -1.14], "change_of_Löwdin_charge_e": 0.26, "back_bonds_an_atom": {"before": 3.0, "kept": 0.0, "broken": 3.0}}], "broken_back_bonds_in_the_cell": 6, "held_by_hydrogen_bonds_alone": {"NH₄⁺": 2, "Cl⁻": 2}}, "levels_eV": {"about": "The edges are the highest filled and lowest empty levels on the mesh, from the vacuum over the top face. The whole slab's are often states of its untreated back, so the upper half's take only levels with a third or more of their weight above about the starting slab's middle, and can jump by 1 eV or more as a level crosses that share. They are a thin slab's, which may be surface states, and aren't the bulk's ionisation energy or electron affinity.", "edges": {"r²SCAN+rVV10": {"before": {"whole_slab": [-6.52, -3.6], "upper_half": [-6.52, -3.6]}, "after": {"whole_slab": [-6.65, -4.27], "upper_half": [-6.65, -4.27]}}, "HSE06": {"before": {"whole_slab": [-7.1, -3.27], "upper_half": [-7.1, -3.27]}, "after": {"whole_slab": [-7.26, -3.97], "upper_half": [-7.26, -3.97]}}}, "rise_of_the_vacuum_level_over_the_held_atoms'_potential": {"r²SCAN+rVV10": 0.65, "RPBE": 0.64, "rev-vdW-DF2": 0.61, "HSE06": 0.67}}, "other_structures": {"others_that_r²SCAN+rVV10_relaxed_to_within_0.01_to_0.2_eV_a_cell": 3, "some_with_other_sites_or_bonds (which needn't be the next lowest)": [{"r²SCAN+rVV10_energy_above_this_one_eV_a_cell": 0.7, "added_atoms": "4 Cl bonded to 1 Ga; 3 H bonded to 1 N; 1 H bonded to 1 O. Broken bonds of the surface's own: 3."}, {"r²SCAN+rVV10_energy_above_this_one_eV_a_cell": 1.21, "added_atoms": "4 H bonded to 1 O; 2 Cl bonded to 1 Ga; 2 Cl held by hydrogen bonds alone. Broken bonds of the surface's own: 0."}]}, "structure": {"about": "Relaxed in r²SCAN+rVV10, in Cartesian Å, and without its 90 deepest atoms.", "cell": [[10.845, 0.0, 0.0], [-4.937, 9.095, 0.0], [0.0, 0.0, 33.0]], "added": ["H 0.13 1.96 18.23", "Cl 2.60 4.54 17.95", "H 4.34 3.58 17.34", "H 6.03 3.16 17.25", "H 0.32 2.42 16.60", "Cl 8.25 3.47 16.38", "Cl 0.68 9.02 15.50", "Cl -2.16 6.98 15.46"], "others": ["H 0.92 3.41 17.84", "N 0.15 2.74 17.59", "H -0.78 3.20 17.55", "N 5.14 3.27 16.75", "H 4.92 2.39 16.29", "H 5.30 4.00 16.03", "H 2.86 4.46 15.81", "H 8.61 1.31 15.68", "H 6.70 5.58 15.51", "H 1.64 2.85 15.13", "O 5.88 5.34 15.05", "O 3.00 3.90 15.02", "O 0.79 2.36 14.99", "O 8.81 0.72 14.94", "H -0.91 4.97 14.30", "H 7.18 3.47 14.28", "H 4.63 8.10 14.24", "H 1.55 0.55 14.21", "Ga 8.26 1.47 13.40", "Ga 5.75 6.03 13.38", "Ga 0.20 2.97 13.38", "Ga -2.31 7.57 13.37", "Ga 5.43 0.03 13.36", "Ga 2.95 4.54 13.34", "N -0.72 4.70 13.33", "N 7.29 3.16 13.30", "N 4.82 7.73 13.30", "N 1.73 0.18 13.27", "O 2.05 6.21 13.14", "O 4.51 1.67 13.09", "N -0.59 7.78 12.47", "Ga 8.38 4.53 12.45", "N -3.39 6.24 12.44", "N 7.11 0.19 12.43", "Ga 0.31 6.06 12.43", "N 4.64 4.74 12.43", "Ga 10.83 0.01 12.43", "Ga 3.11 7.60 12.41", "N -0.92 1.71 12.41", "Ga 5.59 3.06 12.41", "N 1.87 3.24 12.39", "Ga 2.77 1.55 12.38"]}, "run_times": ["r²SCAN+rVV10 relaxation of the starting surface in our DFT code, with other functionals' single points (132 atoms): 1,837 s on 16 vCPUs (Intel Xeon).", "r²SCAN+rVV10 relaxations of a gas in our DFT code, with other functionals' single points, 2 runs (2 to 4 atoms): 56 to 291 s each on 8 vCPUs (AMD EPYC).", "relaxations with the treatment undone, on the learned potential PET-MAD-S (1.6): 42 s on 16 vCPUs (AMD EPYC 9755).", "HSE06 single points in our DFT code, from r²SCAN+rVV10's states, 2 runs (132 to 140 atoms): 40 to 93 s each on one H100.", "basin hopping on the learned potentials PET-MAD-XS and PET-MAD-S (1.6), 6 runs (140 atoms): 1,649 to 4,177 s each on 16 vCPUs (AMD EPYC, Intel Xeon).", "random changes to structures, with no calculation: 9 s on 4 vCPUs (Intel Xeon).", "relaxations with a learned potential, and not DFT, 7 runs (140 atoms): 1 to 30 s each on one shared H100.", "r²SCAN+rVV10 relaxations of a coverage's candidates in our DFT code, with other functionals' single points, 2 runs (140 atoms): 2,565 to 3,036 s each on 16 vCPUs (AMD EPYC, Intel Xeon).", "r²SCAN+rVV10 relaxations of the surfaces that products leave behind, in our DFT code, with other functionals' single points (136 atoms): 1,265 s on 16 vCPUs (Intel Xeon)."]}